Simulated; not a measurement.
{"formula": "CaLaAgF6", "space_group": "P3", "property": "band gap", "method": {"name": "HSE06, without phonons or spin–orbit coupling, but for the values that name the coupling", "program": "dft", "known_error": "In our tests on ten ionic halides to which it gave 4 to 6 eV, HSE06 was 1.1 to 2.6 eV narrower than the measured band gap."}, "notes": ["The change that spin–orbit coupling makes to the gap is from HSE06 made self-consistent with it."], "values": {"band_gap_eV": 5.51, "gap_type": "indirect", "valence_top_at": "A", "conduction_bottom_at": "Γ", "least_direct_gap_eV": 5.65, "least_direct_gap_at": "Γ", "band_gap_with_spin_orbit_eV": 5.34, "least_direct_gap_with_spin_orbit_eV": 5.5}, "structure": {"cell": {"a": 6.218, "c": 3.694}, "sites": [["Ag", "1a", 0, 0, 0], ["Ca", "1b", "1/3", "2/3", 0.398], ["La", "1c", "2/3", "1/3", 0.8902], ["F", "3d", 0.0885, 0.6808, 0.8964], ["F", "3d", 0.3902, 0.0828, 0.3924]], "relaxed_in": "r²SCAN", "starting_structure": "a calculated one, made by putting other elements into a structure from the Materials Project or the Crystallography Open Database and relaxing it with the learned potential PET-OMat"}, "ground_state": {"method": "r²SCAN", "program": "dft", "energy_above_hull_meV_per_atom": 15, "band_gap_eV": 4.0, "magnetic_order": "none"}, "run_times": {"this_property": ["HSE06 single point with band energies (9 atoms, 36 k-points, bands at 2 k-points): 15 s on 16 vCPUs (AMD EPYC).", "r²SCAN+SOC single point with band energies (9 atoms, 48 k-points, with a search for the band edges over many further k-points): 14 s on 16 vCPUs (AMD EPYC).", "HSE06+SOC single point (9 atoms, 36 k-points): 46 s on 16 vCPUs (AMD EPYC).", "Together these used 20 vCPU-minutes."]}}